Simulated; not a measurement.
{"formula": "CaTa4O11", "space_group": "P6_322", "property": "relaxed structure and ground state", "method": {"name": "PBE", "program": "VASP 6.6.1", "in_general": "The crystal is relaxed with density functional theory in VASP, a plane-wave PAW code, using PBE, a GGA functional, with spin. DFT starts from a learned potential's guess (PET-MAD or PET-OMat) where that lies near the starting structure, and from the starting structure too where the guess goes far. A few collinear magnetic orders are tried wherever a moment survives, and the relaxation keeps the starting symmetry unless such an order lowers it. All this is at 0 K, for perfectly ordered crystals, without zero-point energy, spin–orbit coupling, a Hubbard U or long-range dispersion forces. VASP gives the energies, forces and stresses, and our own optimiser moves the atoms and the cell, with the stress corrected for the finite cutoff."}, "structure": {"cell": {"a": 6.274, "c": 12.373}, "sites": [["Ca", "2c", "1/3", "2/3", 0.25], ["Ta", "2d", "1/3", "2/3", 0.75], ["Ta", "6g", 0.6423, 0, 0], ["O", "4f", "1/3", "2/3", 0.034], ["O", "6g", 0.2444, 0, 0], ["O", "12i", 0.0547, 0.4341, 0.6558]], "relaxed_in": "PBE", "starting_structure": "a measured one from the Crystallography Open Database", "before_relaxation": {"space_group": "P6_322", "cell": {"a": 6.217, "c": 12.271}, "sites": [["Ca", "2c", "1/3", "2/3", 0.25], ["Ta", "2d", "1/3", "2/3", 0.75], ["Ta", "6g", 0.6411, 0, 0], ["O", "4f", "1/3", "2/3", 0.038], ["O", "6g", 0.25, 0, 0], ["O", "12i", 0.059, 0.43, 0.656]]}}, "values": {"volume_Å3_per_atom": 13.18, "density_g_per_cm3": 7.4, "formation_energy_eV_per_atom": -2.944, "band_gap_eV": 3.59, "least_direct_gap_eV": 3.66, "magnetic_order": "none"}, "measured": ["Measured at an unlisted temperature: a = 6.217 Å and c = 12.271 Å (Isobe et al., Acta Crystallographica B 31, 908, 1975; COD 2106525). The relaxed volume is 2.7% larger. In the measured cell, the relaxed fractional coordinates put every atom within 0.05 Å of its measured place."], "notes_on_the_results": {"notes": ["Relaxed CaTa₄O₁₁: space group P6_322, 32 atoms in the primitive cell, 13.18 Å³ per atom, 7.40 g/cm³", "Neighbours: Ca has 8 O (6 at 2.48 and 2 at 2.67 Å). Ta1 has 6 O at 2.00 Å [TaO₆ octahedron, angles 81 to 102°]. Ta2 has 7 O (6 at 1.97 to 2.06 and 1 at 2.50 Å) [TaO₇ pentagonal bipyramid]. O1 has 3 Ta at 2.06 Å and 1 Ca at 2.67 Å. O2 has 3 Ta (2 at 1.99 and 1 at 2.50 Å, the nearest two 156° apart). O3 has 2 Ta at 1.97 and 2.00 Å (137° apart) and 1 Ca at 2.48 Å. The shortest Ta–Ta distance is 3.50 Å and Ca–Ta 3.62 Å.", "Formation energy: −2.944 eV per atom, from fcc Ca (space group Fm-3m), bcc Ta (space group Im-3m) and O₂ molecules.", "Magnetism: no moments survive from a start with parallel spins.", "Band gap (PBE): 3.59 eV, indirect, from A to a point near k = (0.32, 0.32, 0.2). The least direct gap is 3.66 eV, at a point near k = (0, 0, 0.25). Here k is in the reciprocal axes of the conventional cell."]}, "run_times": {"this_calculation": ["The learned potential PET-MAD, first guess at the structure, which DFT may not use (32 atoms): 18 s on 4 vCPUs (AMD EPYC).", "VASP, PBE single point, 2 runs (32 atoms): 1.7 min (18 k-points, spin-polarised, light settings) and 6.6 min (75 k-points) on 32 vCPUs (AMD EPYC).", "The learned potential PET-OMat, finite-difference Hessian to precondition DFT's relaxation (32 atoms): 11 s on 4 vCPUs (Intel Xeon).", "VASP, PBE relaxation (32 atoms, 18 k-points, 3 steps): 3.2 min on 32 vCPUs (Intel Xeon).", "VASP, PBE single point with band energies (32 atoms, 32 k-points, bands at 74 k-points): 10 min on 32 vCPUs (AMD EPYC).", "Together these used 12 vCPU-hours."]}}